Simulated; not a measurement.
{"formula": "Tl2SeCl6", "space_group": "Fm-3m", "property": "electric field gradients and quadrupole couplings", "method": {"name": "r²SCAN+rVV10", "program": "dft", "known_error": "In our tests on 74 crystals, 83 quadrupole couplings of various elements lay typically 10% from the measured ones, and within 25% four times in five, though small ones can be far off."}, "notes": ["The gradients are for atoms at rest. Vzz is the tensor's principal value of largest size. A coupling is the size of eQVzz/h, for the isotope's tabulated quadrupole moment Q (Stone, IAEA, INDC(NDS)-0833, 2021).", "Spin–orbit coupling is left out, which can move the gradients at and beside Tl. In our tests it moved some heavy elements' by next to nothing, and Bi's in Bi₂Se₃ by over half.", "The remaining notes are on the crystal's structure and ground state.", "Without spin–orbit coupling, the gap in r²SCAN+rVV10 of a halide of Tl or Pb is typically about 10% too narrow."], "values": {"sites": {"Tl": {"Vzz_1e21_V_per_m2": 0.0}, "Se": {"Vzz_1e21_V_per_m2": 0.0}, "Cl": {"Vzz_1e21_V_per_m2": 19.8, "asymmetry": 0.0, "Vzz_axis": "along ⟨100⟩ (towards a neighbouring Se)", "isotope": "35Cl", "quadrupole_coupling_size_MHz": 39.2, "highest_NQR_line_MHz": 19.6}}}, "structure": {"cell": {"a": 9.779}, "sites": [["Tl", "8c", 0.25, 0.25, 0.25], ["Se", "4a", 0, 0, 0], ["Cl", "24e", 0.2462, 0, 0]], "relaxed_in": "r²SCAN+rVV10", "starting_structure": "a calculated one, made by putting other elements into a structure from the Materials Project or the Crystallography Open Database and relaxing it with the learned potential PET-OMat"}, "ground_state": {"method": "r²SCAN+rVV10", "program": "dft", "energy_above_hull_meV_per_atom": 0, "magnetic_order": "none"}, "notes_on_the_results": {"notes": ["Among the atoms of Cl, Vzz lies along 3 different directions.", "By Löwdin's projections, Cl's p orbital along the axis of Vzz holds 1.54 electrons, and the two across it 1.89 each on average. These counts move charge from anions to cations, so they compare only between sites with like neighbours, and to about 0.03 electron. In our tests such counts followed large changes of a gradient, but not always those of about 10%.", "The remaining notes are on the crystal's structure and ground state.", "The crystal's relaxation began in space group I4/m with 9 atoms in the primitive cell, and ended within 0.03 Å of the higher symmetry of space group Fm-3m."]}, "run_times": {"this_property": ["r²SCAN+rVV10 single point with electric field gradients (9 atoms, 192 k-points): 26 s on 4 vCPUs (Intel Xeon).", "r²SCAN+rVV10 single point (9 atoms, 192 k-points): 30 s on 4 vCPUs (Intel Xeon).", "Together these used 3.7 vCPU-minutes."]}}